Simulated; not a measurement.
{"material": "amorphous SiO₂/largely crystalline HfO₂ with an oxide layer of 75% Nb and 25% Ga", "family": "dipole layers between amorphous silica and largely crystalline hafnia", "design": {"dopant": "Ga", "codopant": "Nb", "share": 75}, "added_cations_1e14_per_cm2": {"Ga": 1.81, "Nb": 5.44}, "method": "Learned potentials made this structure. NEP89 quenched the two films, and PET-MAD relaxed them, and then, with every mass set to 25 u, melted the middle of the stack at 5000 K, held it at 3200 K for 4.5 ps, cooled it to 1400 K in 9 ps and then to 100 K, and relaxed it. r²SCAN at 500 eV (PAW, Γ point, dipole correction) then relaxed it for up to 12 steps, towards 0.12 eV/Å. Atoms tagged 0 stayed where the potentials put them, and those tagged 2 moved as one body. The undoped stacks' and crystalline oxides' values were calculated beforehand in the DFT code, with the same PAW files. A threshold shift is the vacuum step of a blank, which is the same stack with a layer of HfO₂, less this stack's.", "check_against_measurements": "This method missed its check: for six elements, differences between mean shifts were 0.32 V off, where 0.25 was allowed and predicting no change gives 0.44. That supports a large change's direction, and not its size. The other quantities are unchecked. No measured shift was compared for Ga. No measured shift was compared for Nb.", "limits": "There is no silicon channel, gate metal or fixed charge, and the layer was put at the interface by hand. The potentials have no explicit long-range electrostatics. PET-MAD's energies favour large dipoles more than r²SCAN's do, so it probably exaggerates differences between layers. The slab's free faces can set its gap. The melt's height is fixed by an assumed volume for each oxide, which the added thickness mostly repeats.", "note": "This is one small glass. Its step scatters from glass to glass by 0.6 to 1.2 V, depending on the layer, so only the mean of many is a prediction. A state's shares are as the DFT code divides it among the atoms, and another division would give other shares.", "zero_of_the_shifts": "The blank only adds HfO₂ to HfO₂, which should shift nothing, yet its vacuum step lies 0.26 ± 0.05 V from that of the stack with no layer, for an unknown cause. So the zero of these shifts is unsure by about that much, and those from the blank were mostly more negative than the measured ones. This layer's mean shift is negative from the blank and positive from the stack with no layer, so the calculation doesn't show which way it moves a threshold.", "threshold_shift_of_all_cells_V": {"mean": -0.053, "standard_error": 0.064, "cells": 125, "mean_from_the_stack_with_no_layer": 0.201}, "r2SCAN": {"vacuum_step_hafnia_less_silica_eV": -1.288, "slab_gap_eV": 3.428, "highest_filled_state_shares": {"Si": 0.01, "O": 0.94, "Hf": 0.03, "Nb": 0.02, "Ga": 0.0}, "lowest_empty_state_shares": {"Si": 0.0, "O": 0.35, "Hf": 0.06, "Nb": 0.59, "Ga": 0.0}, "threshold_shift_V": -0.625, "largest_force_left_eV_per_angstrom": 0.029, "dopants": {"Ga": {"effective_coordination_number": 3.85, "oxygen_bond_angstrom": 1.846, "share_of_its_oxygens_on_Si": 0.38, "share_of_its_oxygens_on_Hf": 0.75}, "Nb": {"effective_coordination_number": 4.82, "oxygen_bond_angstrom": 1.921, "share_of_its_oxygens_on_Si": 0.37, "share_of_its_oxygens_on_Hf": 0.48}}, "Si_O_Si_bridges": 41, "oxygens_on_one_Si": 14, "O_O_bonds": 0}, "structure_from_the_learned_potentials": {"cell_angstrom": [10.5, 10.5, 30.0], "elements": "Si Si O O O O Si Si O Si Si Si O O Si O O O O O Si Si Si O Si Si O O Si Si O Si O O O O O Si Si O O O O O O O O O O O Si O Si O O O Si O O O Si O O O O O O O O Si Si O O O O O O O O Hf Hf O Hf Hf O O Hf O O Hf Hf O O O Hf O O O O O O O Hf O O Hf Hf Hf Hf O O Hf Hf O O O Hf Hf O O O O O O Hf O O Hf Hf O O O O Hf O O Hf O O O Hf O Hf O O O O O O O O Nb O Nb O Nb O O Ga O O O Nb Ga Nb O O O O Nb", "tags": "01010001011101111101010101100000111011110001101110110101101000011001101012222211222222211221121212121111111222211221222111212212121221111122111111111111111111111111111111", "positions_angstrom": [[0.085, 1.847, 6.512], [0.926, 8.007, 9.571], [5.733, 1.923, 9.174], [4.08, 9.876, 16.732], [9.48, 2.924, 5.88], [9.494, 8.159, 6.452], [8.336, 3.964, 6.507], [4.733, 0.098, 12.911], [6.788, 7.422, 6.222], [3.33, 2.579, 11.617], [6.981, 1.508, 10.071], [5.345, 5.834, 16.018], [6.843, 3.628, 5.933], [5.716, 4.862, 11.354], [6.09, 8.955, 10.726], [1.713, 2.547, 11.452], [7.426, 7.975, 10.885], [1.943, 4.539, 14.962], [8.656, 5.58, 6.403], [7.926, 4.716, 12.832], [0.212, 9.227, 6.803], [0.65, 3.756, 11.313], [4.4, 2.756, 8.779], [10.372, 3.696, 12.704], [8.275, 7.118, 6.884], [8.414, 6.969, 10.013], [3.88, 1.049, 11.887], [4.267, 8.167, 5.44], [3.259, 9.254, 6.191], [3.869, 7.798, 8.559], [1.657, 8.867, 6.079], [5.261, 3.991, 6.194], [7.536, 3.469, 18.621], [8.067, 5.433, 10.387], [0.884, 6.44, 13.319], [4.216, 2.88, 5.569], [5.405, 9.239, 12.208], [3.259, 10.496, 15.44], [7.262, 4.409, 11.378], [3.741, 3.182, 10.157], [1.594, 2.156, 5.963], [10.28, 0.24, 6.316], [2.362, 7.375, 8.987], [4.964, 8.221, 9.767], [4.45, 3.003, 17.091], [8.092, 7.309, 8.504], [6.637, 10.451, 10.4], [5.895, 1.018, 13.548], [8.441, 1.438, 9.394], [3.715, 9.208, 7.761], [9.094, 3.934, 13.647], [1.432, 8.015, 11.163], [5.203, 6.975, 6.119], [7.238, 2.794, 11.098], [8.313, 3.641, 8.088], [0.824, 6.777, 15.832], [0.752, 5.58, 14.695], [0.012, 2.103, 8.113], [10.037, 7.195, 9.944], [4.516, 6.73, 7.559], [3.172, 1.799, 6.24], [5.078, 5.465, 5.494], [3.427, 1.845, 7.851], [1.339, 5.221, 11.085], [10.046, 3.535, 10.162], [3.462, 0.288, 5.683], [4.916, 3.97, 7.806], [3.844, 9.825, 14.067], [7.941, 9.883, 13.344], [9.313, 2.744, 8.981], [1.693, 6.581, 11.929], [0.502, 9.185, 8.421], [9.688, 2.347, 17.065], [4.273, 4.308, 22.747], [1.796, 2.552, 24.505], [4.605, 6.057, 24.558], [9.855, 2.55, 24.559], [1.796, 6.055, 24.505], [5.543, 2.546, 20.8], [7.1, 8.267, 14.04], [3.162, 9.554, 23.032], [7.045, 9.556, 24.503], [5.75, 7.803, 24.133], [0.499, 4.3, 24.134], [4.273, 0.805, 22.748], [1.745, 7.805, 22.546], [0.498, 7.801, 24.133], [3.479, 1.58, 14.955], [9.776, 4.87, 14.799], [0.501, 0.8, 24.134], [8.413, 9.553, 23.031], [0.328, 2.471, 20.503], [5.631, 6.271, 20.364], [9.525, 0.802, 22.747], [4.111, 2.558, 19.258], [6.995, 7.801, 22.546], [5.36, 0.933, 18.899], [1.796, 9.553, 24.505], [0.371, 9.539, 20.65], [7.047, 6.056, 24.506], [2.659, 4.303, 18.952], [2.879, 9.606, 20.875], [6.704, 4.203, 20.411], [6.606, 4.914, 16.37], [0.229, 7.68, 18.837], [1.645, 7.838, 20.436], [1.37, 4.266, 20.472], [3.162, 6.057, 23.032], [5.748, 0.803, 24.134], [4.604, 9.554, 24.558], [7.043, 2.553, 24.503], [4.128, 9.734, 19.149], [9.407, 9.542, 19.27], [9.856, 6.051, 24.556], [1.745, 4.304, 22.548], [8.173, 0.687, 19.01], [8.412, 2.551, 23.033], [8.412, 6.052, 23.031], [4.602, 2.557, 24.56], [8.098, 9.578, 20.932], [2.825, 2.568, 20.902], [4.585, 5.062, 14.767], [9.523, 4.299, 22.748], [8.119, 2.582, 20.895], [3.162, 2.556, 23.031], [6.995, 0.803, 22.547], [1.689, 2.355, 16.659], [5.747, 4.305, 24.135], [9.317, 2.444, 19.033], [6.992, 4.305, 22.549], [8.18, 5.838, 20.762], [1.745, 0.806, 22.547], [9.523, 7.802, 22.744], [6.667, 7.979, 20.385], [9.73, 9.363, 17.142], [3.099, 7.872, 19.021], [6.733, 0.854, 20.448], [5.713, 8.504, 18.471], [4.274, 7.806, 22.745], [9.855, 9.551, 24.558], [1.499, 0.799, 20.424], [0.376, 6.14, 20.762], [3.999, 5.93, 19.118], [5.518, 9.62, 20.702], [5.992, 6.751, 13.158], [8.238, 7.823, 19.122], [3.792, 3.634, 12.742], [1.692, 10.372, 15.802], [2.844, 0.859, 18.936], [4.23, 6.051, 17.149], [8.718, 7.57, 14.968], [7.564, 0.912, 14.569], [0.192, 0.657, 18.679], [3.029, 3.164, 15.829], [5.208, 4.277, 19.068], [0.117, 0.793, 16.592], [6.895, 1.762, 16.116], [9.092, 6.135, 17.429], [6.486, 3.254, 17.064], [10.168, 4.415, 19.119], [6.801, 9.652, 15.525], [8.414, 2.531, 14.011], [9.506, 6.194, 19.377], [5.659, 8.88, 16.7], [9.752, 7.551, 16.48], [2.845, 6.047, 20.891], [5.849, 7.356, 15.64], [9.488, 0.519, 15.216], [3.288, 6.529, 12.262], [4.702, 5.459, 12.85]]}, "structure_after_r2SCAN": {"cell_angstrom": [10.5, 10.5, 30.0], "elements": "Si Si O O O O Si Si O Si Si Si O O Si O O O O O Si Si Si O Si Si O O Si Si O Si O O O O O Si Si O O O O O O O O O O O Si O Si O O O Si O O O Si O O O O O O O O Si Si O O O O O O O O Hf Hf O Hf Hf O O Hf O O Hf Hf O O O Hf O O O O O O O Hf O O Hf Hf Hf Hf O O Hf Hf O O O Hf Hf O O O O O O Hf O O Hf Hf O O O O Hf O O Hf O O O Hf O Hf O O O O O O O O Nb O Nb O Nb O O Ga O O O Nb Ga Nb O O O O Nb", "tags": "01010001011101111101010101100000111011110001101110110101101000011001101012222211222222211221121212121111111222211221222111212212121221111122111111111111111111111111111111", "positions_angstrom": [[0.085, 1.847, 6.512], [0.918, 8.021, 9.58], [5.733, 1.923, 9.174], [3.75, 10.037, 16.79], [9.48, 2.924, 5.88], [9.494, 8.159, 6.452], [8.336, 3.964, 6.507], [4.525, 0.168, 12.946], [6.788, 7.422, 6.222], [3.256, 2.676, 11.621], [6.952, 1.567, 10.134], [4.997, 5.992, 16.138], [6.843, 3.628, 5.933], [5.615, 5.04, 11.368], [6.009, 9.025, 10.786], [1.639, 2.684, 11.516], [7.36, 8.052, 10.884], [1.703, 4.644, 15.006], [8.656, 5.58, 6.403], [7.735, 4.794, 12.876], [0.212, 9.227, 6.803], [0.532, 3.842, 11.362], [4.4, 2.756, 8.779], [10.154, 3.728, 12.695], [8.275, 7.118, 6.884], [8.369, 7.041, 10.037], [3.728, 1.126, 11.897], [4.267, 8.167, 5.44], [3.259, 9.254, 6.191], [3.869, 7.798, 8.559], [1.657, 8.867, 6.079], [5.261, 3.991, 6.194], [7.118, 3.595, 18.761], [8.028, 5.507, 10.435], [0.73, 6.595, 13.388], [4.216, 2.88, 5.569], [5.214, 9.327, 12.226], [2.948, 10.635, 15.478], [7.139, 4.522, 11.388], [3.705, 3.194, 10.141], [1.594, 2.156, 5.963], [10.28, 0.24, 6.316], [2.362, 7.375, 8.987], [4.929, 8.268, 9.784], [4.119, 3.123, 17.23], [8.092, 7.309, 8.504], [6.592, 10.527, 10.521], [5.65, 1.099, 13.638], [8.431, 1.482, 9.491], [3.715, 9.208, 7.761], [8.905, 4.003, 13.67], [1.405, 8.08, 11.171], [5.203, 6.975, 6.119], [7.129, 2.902, 11.11], [8.313, 3.641, 8.088], [0.582, 6.864, 15.942], [0.534, 5.723, 14.752], [0.012, 2.103, 8.113], [9.999, 7.265, 9.981], [4.516, 6.73, 7.559], [3.172, 1.799, 6.24], [5.078, 5.465, 5.494], [3.427, 1.845, 7.851], [1.209, 5.318, 11.188], [10.039, 3.599, 10.122], [3.462, 0.288, 5.683], [4.916, 3.97, 7.806], [3.57, 9.969, 14.107], [7.685, 9.978, 13.508], [9.313, 2.744, 8.981], [1.582, 6.678, 12.011], [0.502, 9.185, 8.421], [9.365, 2.463, 17.214], [3.806, 4.453, 22.884], [1.329, 2.697, 24.642], [4.138, 6.202, 24.695], [9.388, 2.695, 24.696], [1.329, 6.2, 24.642], [5.106, 2.677, 20.934], [6.883, 8.376, 14.256], [2.695, 9.699, 23.168], [6.578, 9.701, 24.64], [5.283, 7.948, 24.27], [0.032, 4.445, 24.271], [3.806, 0.95, 22.885], [1.278, 7.95, 22.683], [0.031, 7.946, 24.27], [3.177, 1.73, 15.048], [9.576, 4.979, 14.796], [0.034, 0.946, 24.271], [7.946, 9.698, 23.168], [-0.105, 2.602, 20.646], [5.182, 6.442, 20.472], [9.058, 0.947, 22.884], [3.698, 2.69, 19.394], [6.528, 7.946, 22.683], [4.952, 1.066, 19.034], [1.329, 9.698, 24.642], [-0.065, 9.658, 20.792], [6.58, 6.201, 24.643], [2.224, 4.442, 19.067], [2.444, 9.743, 21.005], [6.269, 4.339, 20.548], [6.251, 5.104, 16.579], [-0.154, 7.789, 18.949], [1.227, 7.976, 20.565], [0.942, 4.404, 20.601], [2.694, 6.202, 23.169], [5.281, 0.948, 24.271], [4.137, 9.698, 24.695], [6.576, 2.698, 24.64], [3.719, 9.868, 19.284], [8.992, 9.692, 19.403], [9.389, 6.196, 24.693], [1.278, 4.449, 22.685], [7.765, 0.826, 19.146], [7.945, 2.696, 23.17], [7.945, 6.197, 23.168], [4.135, 2.702, 24.697], [7.658, 9.721, 21.057], [2.386, 2.714, 21.029], [4.352, 5.211, 14.837], [9.056, 4.444, 22.885], [7.677, 2.724, 21.031], [2.695, 2.701, 23.168], [6.528, 0.948, 22.684], [1.359, 2.477, 16.779], [5.28, 4.45, 24.272], [8.914, 2.577, 19.156], [6.526, 4.45, 22.686], [7.725, 5.989, 20.89], [1.278, 0.951, 22.684], [9.056, 7.948, 22.881], [6.248, 8.118, 20.503], [9.438, 9.503, 17.288], [2.684, 8.019, 19.141], [6.31, 0.992, 20.58], [5.321, 8.664, 18.594], [3.807, 7.95, 22.882], [9.388, 9.696, 24.695], [1.076, 0.934, 20.56], [-0.072, 6.294, 20.915], [3.568, 6.067, 19.216], [5.08, 9.748, 20.841], [5.878, 6.863, 13.292], [7.844, 7.958, 19.245], [3.764, 3.727, 12.731], [1.381, 10.507, 15.859], [2.432, 0.986, 19.071], [3.834, 6.163, 17.238], [8.506, 7.703, 15.18], [7.289, 1.043, 14.69], [-0.202, 0.788, 18.844], [2.706, 3.281, 15.959], [4.768, 4.422, 19.232], [-0.183, 0.909, 16.736], [6.589, 1.965, 16.181], [8.781, 6.261, 17.562], [6.12, 3.407, 17.173], [9.749, 4.546, 19.279], [6.542, 9.809, 15.7], [8.2, 2.622, 14.083], [9.082, 6.326, 19.524], [5.327, 9.059, 16.82], [9.554, 7.666, 16.68], [2.404, 6.183, 21.007], [5.5, 7.522, 15.776], [9.207, 0.648, 15.359], [3.17, 6.607, 12.37], [4.602, 5.557, 12.921]]}, "run_times": ["melt and quench of 2 cells with the learned potential PET-MAD, 64 runs (170 atoms): 2,083 to 6,668 s each on 4 vCPUs (AMD EPYC, Intel Xeon).", "r²SCAN relaxation, 128 runs (170 atoms): 102 to 1,479 s each on 16 vCPUs (AMD EPYC, Intel Xeon).", "HSE06 single point, 4 runs (170 atoms): 487 to 857 s each on 16 vCPUs (AMD EPYC, Intel Xeon)."]}